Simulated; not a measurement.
{"formula": "Rb2Ti4H3F21", "space_group": "P-1", "property": "relaxed structure and formation energy", "method": {"name": "r²SCAN", "program": "dft", "known_error": "On oxides and halides in our tests, it missed measured formation enthalpies by 0.07 eV per atom and volumes by 1% on average. Its competing phases and elements may have used any of our builds. Put on one zero, their energies agreed within 0.13 meV per atom in nine of ten, but about one magnetic run in fifty ended in another state."}, "notes": ["The hull is built from a list of measured and predicted phases of these elements, in the same method. Most of those were relaxed by a learned potential and then loosely by DFT, which in a few left the potential's cell as it was.", "In our tests the cohesive energies of 22 transition metals missed by 0.4 eV per atom on average, and a compound carries its elements' errors in proportion.", "A label such as Rb1 counts that element's sites, in the structure's order.", "The formation energy is relative to bcc Rb, ω-Ti (lower in r²SCAN than its usual form), H₂ molecules and F₂ molecules.", "The gap of a halide in r²SCAN is typically 25 to 35% too narrow, by our tests."], "caution": "Some of these results are doubtful; see the notes after them.", "values": {"formation_energy_eV_per_atom": -3.232, "energy_above_hull_meV_per_atom": 0, "cohesive_energy_eV_per_atom": 4.76, "band_gap_eV": 5.21, "gap_is_direct": true, "least_direct_gap_eV": 5.21, "density_g_per_cm3": 2.84, "volume_Å3_per_atom": 14.89, "magnetic_order": "none", "dimensions_of_bonding": 3, "is_polar": false, "nearest_neighbours_Å": {"H–F": 0.94, "Ti–F": 1.77, "Rb–F": 2.86}, "neighbours": {"Rb1": "13 F (9 at 2.86 to 3.01 and 4 at 3.44 to 3.58 Å) [2 more F at 4.08 to 4.12 Å]", "Rb2": "10 F (9 at 2.86 to 3.08 and 1 at 3.48 Å)", "Ti1": "6 F (3 at 1.77 to 1.78 and 3 at 1.99 to 2.03 Å) [TiF₆ octahedron, uneven bonds, angles 81 to 101°]", "Ti2, Ti3 and Ti4": "6 F at 1.77 to 2.01 Å [TiF₆ octahedron, uneven bonds, angles 81 to 99°]", "H1, H2 and H3": "1 F at 0.94 to 0.95 Å, facing 1 F at 1.55 to 1.63 Å (F–H···F 172 to 175°)", "F1, F3, F5, F9, F10 and F16": "1 Ti at 1.77 to 1.78 Å and 1 Rb at 2.86 to 3.08 Å", "F2, F4 and F19": "1 Ti at 1.79 to 1.80 Å and 2 Rb at 2.91 to 3.01 Å", "F6, F14 and F18": "1 H at 1.55 to 1.63 Å (bonded to another atom) and 1 Ti at 1.80 to 1.82 Å", "F7": "1 H at 0.94 Å and 1 Rb at 2.86 Å", "F8, F11, F15, F20 and F21": "2 Ti at 1.94 to 2.03 Å (160 to 174° apart)", "F12": "2 Ti at 1.98 Å (156° apart) and 1 Rb at 3.44 Å", "F13": "1 H at 0.95 Å and 3 Rb (1 at 2.91, 1 at 2.96 and 1 at 3.48 Å, the nearest two 97° apart)", "F17": "1 H at 0.95 Å and 3 Rb (1 at 2.86, 1 at 2.96 and 1 at 3.00 Å)"}, "shortest_distances_of_other_pairs_Å": {"Rb–Ti": 3.86, "Ti–Ti": 3.88}, "lowest_mixture_of_other_formulas": [{"formula": "RbTi2F9", "space_group": "P-1", "share_of_atoms": 0.8, "formation_energy_eV_per_atom": -3.628, "structure_is_from": "our own calculations"}, {"formula": "HF", "space_group": "Cmc2_1", "share_of_atoms": 0.2, "formation_energy_eV_per_atom": -1.647, "structure_is_from": "our own calculations"}], "energy_above_that_mixture_meV_per_atom": 0}, "structure": {"cell": {"a": 10.182, "b": 10.404, "c": 10.501, "alpha": 89.9, "beta": 66.77, "gamma": 63.43}, "sites": [["Rb", "2i", 0.085, 0.1617, 0.358], ["Rb", "2i", 0.3248, 0.0817, 0.8944], ["Ti", "2i", 0.2006, 0.4015, 0.6067], ["Ti", "2i", 0.2163, 0.692, 0.8356], ["Ti", "2i", 0.3203, 0.5767, 0.2779], ["Ti", "2i", 0.3385, 0.8626, 0.5092], ["H", "2i", 0.1422, 0.4734, 1.0252], ["H", "2i", 0.3474, 0.8146, 0.1142], ["H", "2i", 0.3474, 0.2674, 0.1606], ["F", "2i", -0.0026, 0.5337, 0.6424], ["F", "2i", 0.0075, 0.8218, 0.8767], ["F", "2i", 0.1067, 0.6907, 0.3386], ["F", "2i", 0.1224, 0.979, 0.5651], ["F", "2i", 0.1643, 0.3073, 0.7462], ["F", "2i", 0.1695, 0.6145, 0.9903], ["F", "2i", 0.1411, 0.384, 0.0376], ["F", "2i", 0.2003, 0.5469, 0.7303], ["F", "2i", 0.2385, 0.2704, 0.4702], ["F", "2i", 0.2625, 0.8177, 0.8982], ["F", "2i", 0.2769, 0.507, 0.4545], ["F", "2i", 0.2822, 0.7444, 0.6475], ["F", "2i", 0.33, 0.9126, 0.1205], ["F", "2i", 0.3415, 0.4174, 0.1849], ["F", "2i", 0.3238, 0.7292, 0.3835], ["F", "2i", 0.3593, 0.9592, 0.6325], ["F", "2i", 0.3609, 0.1712, 0.1452], ["F", "2i", 0.3805, 0.6528, 0.1224], ["F", "2i", 0.4003, 0.9436, 0.3621], ["F", "2i", 0.4387, 0.297, 0.558], ["F", "2i", 0.4474, 0.5395, 0.7594]], "relaxed_in": "r²SCAN", "before_relaxation": {"source": "a calculated one from the Materials Project", "space_group": "P-1", "cell": {"a": 10.554, "b": 10.581, "c": 10.93, "alpha": 89.44, "beta": 66.2, "gamma": 64.24}, "sites": [["Rb", "2i", 0.0943, 0.1588, 0.3564], ["Rb", "2i", 0.3148, 0.0733, 0.8904], ["Ti", "2i", 0.2047, 0.4011, 0.6059], ["Ti", "2i", 0.2227, 0.6881, 0.8254], ["Ti", "2i", 0.3277, 0.5733, 0.2813], ["Ti", "2i", 0.3466, 0.8564, 0.503], ["H", "2i", 0.1983, 0.4493, 0.9986], ["H", "2i", 0.3467, 0.8136, 0.1238], ["H", "2i", 0.3579, 0.2665, 0.1573], ["F", "2i", 0.0072, 0.5347, 0.6474], ["F", "2i", 0.0177, 0.8065, 0.8681], ["F", "2i", 0.1224, 0.692, 0.3386], ["F", "2i", 0.138, 0.9652, 0.5494], ["F", "2i", 0.1688, 0.3093, 0.7443], ["F", "2i", 0.1867, 0.601, 0.9722], ["F", "2i", 0.2042, 0.3574, 0.0118], ["F", "2i", 0.2163, 0.541, 0.7191], ["F", "2i", 0.2271, 0.2749, 0.4796], ["F", "2i", 0.2549, 0.8196, 0.8933], ["F", "2i", 0.2779, 0.5024, 0.4519], ["F", "2i", 0.2857, 0.7462, 0.6462], ["F", "2i", 0.3154, 0.9145, 0.1257], ["F", "2i", 0.3407, 0.4219, 0.1886], ["F", "2i", 0.342, 0.7141, 0.3858], ["F", "2i", 0.3564, 0.9624, 0.6228], ["F", "2i", 0.3744, 0.1694, 0.147], ["F", "2i", 0.3931, 0.653, 0.1324], ["F", "2i", 0.4128, 0.9311, 0.3552], ["F", "2i", 0.4373, 0.2937, 0.5498], ["F", "2i", 0.4493, 0.5493, 0.7539]]}}, "notes_on_the_results": {"notes": ["DFT reaches this structure both by itself and after a learned potential has taken the relaxation's first steps. No distortion of lower symmetry was looked for, except any that an order of spins or orbitals brings, so the crystal may be unstable against one.", "The crystal's relaxation moved far from the starting structure.", "Through its 6 F, each Ti shares corners with 3 Ti (Ti–F–Ti 156 to 174°). That count leaves out Rb.", "No moments survive from a start with parallel spins.", "The band gap is direct, at the zone-boundary point k = (0, 0.5, 0). The conduction bands are as low at the zone-boundary point k = (0.5, 0.5, 0.5), to within 0.01 eV. Here k is in the reciprocal axes of the conventional cell."]}, "run_times": {"relaxation_and_ground_state": ["The learned potential PET-MAD, first guess at the structure, which DFT may not use (60 atoms): 21 s on 4 vCPUs (Intel Xeon).", "r²SCAN single point, 3 runs (60 atoms): from 18 s (12 k-points, spin-polarised) to 30 s (48 k-points) on 16 vCPUs (AMD EPYC), summing to 75 s.", "r²SCAN relaxation, 2 runs (60 atoms): 22 s (8 k-points, 7 steps) and 26 s (12 k-points, 8 steps) on 16 vCPUs (AMD EPYC).", "r²SCAN single point with band energies, 2 runs (60 atoms, 12 k-points): 26 s (bands at 22 k-points) and 30 s (bands at 37 k-points) on 16 vCPUs (AMD EPYC).", "Together these used 49 vCPU-minutes."]}}